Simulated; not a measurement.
{"subject": "Diffusion of B as an interstitial along the coincidence interface of NiAl(110) with Ta-terminated WC-type TaN(0001)", "series": ["Interstitials diffusing along the coincidence interface of NiAl(110) with Ta-terminated WC-type TaN(0001), in which the moving element changes", "Diffusion of B as an interstitial along interfaces of NiAl (CsCl type), in which the liner or cap changes"], "method": "Plane-wave PAW r²SCAN, at a cutoff of 510 eV, with no spin–orbit coupling, zero-point energy, tunnelling or entropy. The periodic cell has 296 sites and one defect, 11.8 Å from its images. Its size is fixed, as are the atoms at its second interface, 12.5 Å away through the NiAl and 11.0 Å on the other side. The perfect crystal's cell has 128 sites, and meshes that are about as dense. A learned potential proposed the defect's forms and the hops between them, some of several atoms at once, from 4.5 Å into the NiAl, where heights are negative, to 1.0 Å beyond the interface. The guest wasn't tried on the sites of the TaN or inside that, where it may lie lower. An optimiser of ours then relaxed on r²SCAN's forces the forms that might be lowest, and the forms and saddles of the lowest routes, aiming at 0.03 eV/Å, on 3 k-points and with a Gaussian smearing of 0.25 eV. Those runs had no spin. Hops in which atoms pass from site to site in a ring round the cell, or that take an antisite about half its width from the rest of the defect, were left out. Each relaxed hop was traced from end to end, in steps that move no atom by more than about 1 Å, so a short one may have no points but its ends and its top. No frequencies were calculated. Each energy is a single point on 17 k-points, with a search for lower electronic states, extrapolated from a smearing of 0.15 eV. There the program solves a few k-points and interpolates to the rest, and the search's trials take a coarser mesh. The other methods are such single points on r²SCAN's deciding structures, on 17 k-points, scaled to their own volume of NiAl: PBEsol (480 eV, lengths × 0.9993) and RPBE (480 eV, lengths × 1.0186). Lengths, charges and moments are r²SCAN's. A route is a chain of hops that carries B on without end, at least partly along the named direction, and its migration barrier is its highest point over that defect's lowest form. Each migration barrier counts from the lowest state in its own cell, so where the interface binds the mover it can have a higher one than the crystal and still carry more.", "known_errors": "In random cases without a gap, a second search, twice as hard and on another potential, changed the easiest direction's value by 0.03 eV on average (2% of the mean value), and by over 0.1 eV in 4 of 32, and the other direction's by 0.02 eV on average (1% of the mean value), and by over 0.1 eV in 3 of 32. In tests, mostly of metals' grain boundaries, a new search in a cell of about twice the area changed the easiest direction's value by 0.15 eV on average (8% of the mean value), and by over 0.1 eV in 7 of 12, and the other direction's by 0.13 eV on average (6% of the mean value), and by over 0.1 eV in 3 of 11. One ordered boundary or interface at 0 K isn't a real one, which is more disordered and has many routes.", "lab_check": "This sort missed its lab check, of activation energies along wires' interfaces. Differences between liners or caps were off by 0.39 eV, or 128% of their measured size. Real liners and caps are often amorphous, and ours are crystals.", "clean_interface": {"method": "r²SCAN", "surface_cells_of_wire_and_partner": [13, 20], "angle_between_their_shortest_lattice_vectors_deg": 16.1, "wire_strain_percent": 0, "partner_principal_strains_percent": [1.5, -0.6], "wire_thickness_A": 12.5, "partner_thickness_A": 11.0, "wire_atoms_in_a_full_layer": 26, "wire_atoms_added_at_the_interface": 0, "wires_outer_layers": [{"atoms": 26, "spacing_from_the_partners_first_layer_A": 2.31}], "pairs_across_the_interface": {"Al-N": {"shortest_A": 3.79}, "Al-Ta": {"shortest_A": 2.63, "within_3.49_A": {"pairs_per_nm2": 24.5, "mean_A": 2.92}}, "Ni-N": {"shortest_A": 3.62}, "Ni-Ta": {"shortest_A": 2.47, "within_3.53_A": {"pairs_per_nm2": 26.5, "mean_A": 2.9}}}, "work_of_separation_J_m2": 4.13, "work_of_parting_one_layer_within_the_wire_J_m2": 3.11, "found_by": "learned potentials' searches over translations and the number of the wire's formula units, with the lowest forms relaxed in r²SCAN. The orientation and termination were chosen, and the interface was kept sharp."}, "in_the_perfect_crystal": [{"defect": "B as an interstitial", "searched": {"PET-MAD": {"starts": 27, "forms": 3, "paths": 52}, "r²SCAN": {"forms": 3, "paths": 2, "further_tops_looked_at": 20}}, "forms": [{"form": "A", "B": {"neighbours_A": {"Ni": [1.79, 1.79], "Al": [2.13, 2.13, 2.13, 2.14]}, "next_atom_beyond_those_A": 3.2, "Voronoi_volume_A3": 8.1, "Bader_charge_e": -1.79}, "over_the_lowest_form_eV": {"r²SCAN": 0.0}}, {"form": "B", "B": {"neighbours_A": {"Ni": [1.86, 1.86], "Al": [2.04, 2.04]}, "next_atom_beyond_those_A": 2.37, "Voronoi_volume_A3": 8.1}, "over_the_lowest_form_eV": {"r²SCAN": 0.11}}], "main_hops": [{"hop": 1, "between_forms": ["B", "B"], "atoms_that_move_A": [["B", 1.16]], "B_at_the_top": {"neighbours_A": {"Ni": [1.86, 1.86], "Al": [2.04, 2.04]}, "next_atom_beyond_those_A": 2.37, "Voronoi_volume_A3": 8.1}, "top": "Its higher end, as no barrier was found between the two.", "top_over_its_two_ends_eV": {"r²SCAN": [0.0, 0.0]}, "top_over_the_lowest_form_eV": {"r²SCAN": 0.11}}, {"hop": 2, "between_forms": ["B", "B"], "atoms_that_move_A": [["B", 1.7]], "B_at_the_top": {"neighbours_A": {"Ni": [1.92, 1.92, 1.99, 2.0], "Al": [1.94, 1.94]}, "next_atom_beyond_those_A": 2.99, "Voronoi_volume_A3": 7.5}, "top_over_its_two_ends_eV": {"r²SCAN": [0.15, 0.15]}, "top_over_the_lowest_form_eV": {"r²SCAN": 0.26}}], "lowest_route_in_any_direction": {"hops_in_a_repeat": 2, "repeat_A": 2.86, "highest_hop": 2, "migration_barrier_eV": {"r²SCAN": 0.26, "PBEsol": 0.16, "RPBE": 0.18}}}], "at_the_interface": [{"defect": "B as an interstitial", "searched": {"PET-MAD": {"starts": 224, "forms": 51, "paths": 137}, "r²SCAN": {"forms": 10, "paths": 8}}, "forms": [{"form": "A", "B": {"height_A": -0.34, "neighbours_A": {"Ni": [1.92, 1.98], "Al": [2.19, 2.21], "Ta": [2.24, 2.24, 2.51]}, "next_atom_beyond_those_A": 2.82, "Voronoi_volume_A3": 9.3}, "over_the_lowest_form_eV": {"r²SCAN": 0.0}}, {"form": "B", "B": {"height_A": -0.36, "neighbours_A": {"Ni": [1.91, 2.0], "Al": [2.19, 2.22], "Ta": [2.22, 2.26, 2.49]}, "next_atom_beyond_those_A": 2.78, "Voronoi_volume_A3": 9.3}, "over_the_lowest_form_eV": {"r²SCAN": 0.06}}, {"form": "C", "B": {"height_A": -0.38, "neighbours_A": {"Ni": [1.93, 1.93], "Ta": [2.2, 2.22], "Al": [2.26, 2.31]}, "next_atom_beyond_those_A": 2.8, "Voronoi_volume_A3": 9.7}, "over_the_lowest_form_eV": {"r²SCAN": 0.36}}, {"form": "D", "B": {"height_A": -0.31, "neighbours_A": {"Al": [2.02, 2.12], "Ni": [2.03, 2.08], "Ta": [2.16, 2.32, 2.33]}, "next_atom_beyond_those_A": 2.93, "Voronoi_volume_A3": 9.0}, "over_the_lowest_form_eV": {"r²SCAN": 0.49}}, {"form": "E", "B": {"height_A": -0.18, "neighbours_A": {"Ni": [1.85, 1.94], "Al": [2.06], "Ta": [2.14, 2.2, 2.3]}, "next_atom_beyond_those_A": 2.85, "Voronoi_volume_A3": 9.0}, "over_the_lowest_form_eV": {"r²SCAN": 0.74}}, {"form": "F", "B": {"height_A": -0.16, "neighbours_A": {"Ni": [1.83, 1.95], "Al": [2.08], "Ta": [2.13, 2.24, 2.29]}, "next_atom_beyond_those_A": 3.11, "Voronoi_volume_A3": 9.1}, "over_the_lowest_form_eV": {"r²SCAN": 0.77}}, {"form": "G", "B": {"height_A": -0.22, "neighbours_A": {"Ni": [1.83, 2.22], "Al": [2.05, 2.48], "Ta": [2.13, 2.25, 2.32]}, "next_atom_beyond_those_A": 2.88, "Voronoi_volume_A3": 9.4}, "over_the_lowest_form_eV": {"r²SCAN": 1.0}}, {"form": "H", "B": {"height_A": -0.24, "neighbours_A": {"Al": [2.03, 2.06], "Ni": [2.05, 2.19], "Ta": [2.24, 2.24, 2.27]}, "next_atom_beyond_those_A": 3.12, "Voronoi_volume_A3": 9.3}, "atoms_between_sites": ["Al", "B"], "over_the_lowest_form_eV": {"r²SCAN": 1.52}}], "main_hops": [{"hop": 1, "between_forms": ["E", "D"], "atoms_that_move_A": [["B", 2.98]], "B_at_the_top": {"height_A": -0.33, "neighbours_A": {"Ni": [1.81, 2.19], "Ta": [2.1, 2.28], "Al": [2.17, 2.51]}, "next_atom_beyond_those_A": 2.78, "Voronoi_volume_A3": 10.2}, "top_over_its_two_ends_eV": {"r²SCAN": [0.84, 1.09]}, "top_over_the_lowest_form_eV": {"r²SCAN": 1.57}}, {"hop": 2, "between_forms": ["F", "G"], "atoms_that_move_A": [["B", 2.1]], "B_at_the_top": {"height_A": -0.33, "neighbours_A": {"Ni": [1.81, 2.16], "Ta": [2.08, 2.28], "Al": [2.19, 2.5]}, "next_atom_beyond_those_A": 2.89, "Voronoi_volume_A3": 10.2}, "top_over_its_two_ends_eV": {"r²SCAN": [0.87, 0.64]}, "top_over_the_lowest_form_eV": {"r²SCAN": 1.64}}, {"hop": 3, "between_forms": ["H", "C"], "atoms_that_move_A": [["B", 2.38], ["Ni", 1.17], ["Al", 0.83]], "B_at_the_top": {"height_A": -0.22, "neighbours_A": {"Ni": [1.95], "Al": [1.98, 2.2], "Ta": [2.1, 2.19]}, "next_atom_beyond_those_A": 2.57, "Voronoi_volume_A3": 10.0}, "top_over_its_two_ends_eV": {"r²SCAN": [0.27, 1.43]}, "top_over_the_lowest_form_eV": {"r²SCAN": 1.78}}, {"hop": 4, "between_forms": ["E", "H"], "atoms_that_move_A": [["B", 1.74]], "B_at_the_top": {"height_A": -0.14, "neighbours_A": {"Al": [1.97, 2.15], "Ni": [2.03], "Ta": [2.1, 2.18]}, "next_atom_beyond_those_A": 2.51, "Voronoi_volume_A3": 9.8}, "top_over_its_two_ends_eV": {"r²SCAN": [1.19, 0.41]}, "top_over_the_lowest_form_eV": {"r²SCAN": 1.93}}], "lowest_route_along_[001]": {"hops_in_a_repeat": 8, "repeat_A": {"[001]": 5.73, "[1-10]": 12.15}, "highest_hop": 4, "migration_barrier_eV": {"r²SCAN": 1.93, "PBEsol": 1.9, "RPBE": 1.65}}, "lowest_route_along_[1-10]": {"hops_in_a_repeat": 8, "repeat_A": {"[001]": 5.73, "[1-10]": 12.15}, "highest_hop": 4, "migration_barrier_eV": {"r²SCAN": 1.93, "PBEsol": 1.9, "RPBE": 1.65}}}], "result": {"in the perfect crystal": {"migration_barrier_eV": {"r²SCAN": 0.26, "PBEsol": 0.16, "RPBE": 0.18}}, "along [001]": {"migration_barrier_eV": {"r²SCAN": 1.93, "PBEsol": 1.9, "RPBE": 1.65}}, "along [1-10]": {"migration_barrier_eV": {"r²SCAN": 1.93, "PBEsol": 1.9, "RPBE": 1.65}}, "segregation_energy_eV_negative_if_bound": {"r²SCAN": -3.33, "PBEsol": -3.26, "RPBE": -3.02}, "easiest_top_over_the_lowest_state_in_the_perfect_crystal_eV": {"r²SCAN": -1.4, "PBEsol": -1.37, "RPBE": -1.38}, "easiest_direction_less_the_perfect_crystal_eV": {"r²SCAN": 1.67, "PBEsol": 1.74, "RPBE": 1.47}, "agreement": "The methods agree on the sign. In r²SCAN, PBEsol and RPBE the migration barrier is higher along the interface. They span 0.27 eV, or 16% of the largest.", "with_the_segregation_energy_counted": {"about": "That difference plus the segregation energy is the change in the activation energy of the flux that this defect carries, while it's dilute and in equilibrium with the perfect crystal. A strongly bound one soon fills its sites, and then gains less. Another defect may carry more.", "easiest_direction_less_the_perfect_crystal_eV": {"r²SCAN": -1.66, "PBEsol": -1.53, "RPBE": -1.55}, "agreement": "The methods agree on the sign. In r²SCAN, PBEsol and RPBE that flux has a lower activation energy along the interface. They span 0.13 eV, or 8% of the largest."}, "log10_rates": {"about": "The common logarithm of (kT/h) exp(−E/kT), per second, with that migration barrier as E. The prefactor is assumed, and entropies and correlation are left out, so it may be off by a few powers of ten. It's for a defect that is already there.", "at_100_C": {"easiest direction": {"r²SCAN": -13.2, "PBEsol": -12.8, "RPBE": -9.4, "spread": 3.8}, "perfect crystal": {"r²SCAN": 9.4, "PBEsol": 10.7, "RPBE": 10.5, "spread": 1.3}}, "at_400_C": {"easiest direction": {"r²SCAN": -1.3, "PBEsol": -1.1, "RPBE": 0.8, "spread": 2.1}, "perfect crystal": {"r²SCAN": 11.2, "PBEsol": 11.9, "RPBE": 11.8, "spread": 0.7}}}}, "structures": {"of": "B as an interstitial, at the interface, relaxed in r²SCAN", "cell_A": [[-8.5906, 8.0993, 0.0], [-5.7271, -12.149, 0.0], [-0.0582, 0.4346, 23.472]], "interface_at_z_A": 11.74, "symbols": "Ni Al Ni Al Ni Al Ni Al Ni Al Ni Al Ni Al Ni Al Ni Al Ni Al Ni Al Ni Al Ni Al N N N N N N N N N N N N N N N N N N N N Ta Ta Ta Ta Ta Ta Ta Ta Ta Ta Ta Ta Ta Ta Ta Ta Ta Ta Ta Ta Ni Al Ni Al Ni Al Ni Al Ni Al Ni Al Ni Al Ni Al Ni Al Ni Al Ni Al Ni Al Ni Al Ni Al Ni Al Ni Al Ni Al Ni Al Ni Al Ni Al Ni Al Ni Al Ni Al Ni Al Ni Al Ni Al Ni Al Ni Al Ni Al Ni Al Ni Al Ni Al Ni Al Ni Al Ni Al Ni Al Ni Al Ni Al Ni Al Ni Al Ni Al Ni Al Ni Al Ni Al Ni Al Ni Al Ni Al Ni Al Ni Al Ni Al Ni Al Ni Al Ni Al Ni Al Ni Al Ni Al Ni Al Ni Al Ni Al Ni Al Ni Al Ni Al Ni Al Ni Al Ni Al Ta Ta Ta Ta Ta Ta Ta Ta Ta Ta Ta Ta Ta Ta Ta Ta Ta Ta Ta Ta N N N N N N N N N N N N N N N N N N N N Ta Ta Ta Ta Ta Ta Ta Ta Ta Ta Ta Ta Ta Ta Ta Ta Ta Ta Ta Ta N N N N N N N N N N N N N N N N N N N N Ta Ta Ta Ta Ta Ta Ta Ta Ta Ta Ta Ta Ta Ta Ta Ta Ta Ta Ta Ta B", "lowest_form_A": [[2.24, 0.24, 0.31], [3.98, 1.94, 0.38], [2.59, 3.9, 0.33], [3.86, 6.14, 0.37], [5.13, -3.79, 0.32], [6.63, -1.96, 0.76], [5.72, 0.19, 0.23], [6.76, 2.29, 0.41], [5.4, 4.26, 0.3], [6.88, 6.43, 0.41], [5.15, 8.22, 0.25], [6.65, 10.15, 0.38], [7.6, -4.04, 0.21], [9.5, -2.37, 0.36], [8.22, -0.26, 0.26], [9.32, 2.02, 0.49], [8.16, 4.39, 0.48], [9.72, 6.19, 0.52], [8.35, 8.36, 0.34], [3.87, -1.6, 0.38], [10.76, -0.13, 0.26], [12.14, 1.88, 0.44], [10.86, 3.87, 0.51], [12.32, 5.94, 0.4], [13.75, 3.96, 0.28], [9.38, -5.87, 0.36], [4.22, 6.55, 20.05], [7.08, 7.33, 20.07], [3.52, 3.7, 20.08], [6.37, 4.5, 20.1], [9.24, 5.31, 20.11], [2.79, 0.86, 20.07], [5.66, 1.66, 20.1], [8.54, 2.48, 20.09], [11.43, 3.31, 20.09], [7.81, 10.17, 20.08], [4.94, -1.16, 20.11], [7.82, -0.34, 20.09], [10.7, 0.48, 20.05], [4.97, 9.37, 20.08], [9.96, 8.14, 20.08], [7.13, -3.19, 20.1], [9.97, -2.36, 20.05], [12.12, 6.14, 20.08], [9.26, -5.2, 20.05], [5.68, 12.22, 20.07], [3.76, 8.17, 21.52], [6.63, 8.91, 21.55], [3.02, 5.34, 21.52], [5.82, 6.12, 21.52], [8.69, 6.94, 21.54], [2.3, 2.49, 21.53], [5.16, 3.28, 21.54], [8.04, 4.05, 21.6], [10.93, 4.97, 21.6], [1.61, -0.35, 21.52], [4.39, 0.44, 21.56], [7.35, 1.25, 21.55], [10.27, 2.1, 21.53], [13.14, 2.91, 21.53], [3.75, -2.44, 21.5], [6.64, -1.56, 21.6], [9.51, -0.69, 21.48], [5.93, -4.38, 21.54], [8.85, -3.58, 21.54], [8.06, -6.39, 21.52], [2.39, 2.08, 2.34], [3.88, 4.11, 2.38], [10.94, -2.05, 2.35], [12.35, 0.01, 2.37], [5.18, -1.94, 2.58], [6.73, 0.08, 2.47], [5.35, 2.12, 2.43], [6.71, 4.18, 2.45], [5.3, 6.17, 2.37], [6.72, 8.23, 2.37], [5.2, 10.17, 2.38], [0.92, 0.06, 2.36], [8.15, -2.02, 2.54], [9.51, -0.0, 2.41], [8.09, 2.12, 2.54], [9.51, 4.12, 2.51], [8.16, 6.19, 2.49], [9.56, 8.2, 2.45], [2.43, -1.89, 2.38], [3.87, 0.13, 2.4], [10.86, 2.04, 2.5], [12.36, 4.04, 2.42], [10.98, 6.1, 2.52], [6.62, -4.02, 2.47], [8.02, -6.06, 2.4], [9.5, -4.07, 2.4], [2.42, 4.1, 4.39], [3.83, 6.14, 4.39], [10.96, 0.08, 4.42], [12.4, 2.08, 4.44], [5.25, 0.06, 4.49], [6.67, 2.08, 4.53], [5.27, 4.12, 4.46], [6.68, 6.16, 4.47], [5.26, 8.18, 4.37], [6.69, 10.2, 4.4], [13.83, 4.1, 4.41], [0.95, 2.09, 4.39], [8.1, 0.03, 4.49], [9.51, 2.08, 4.52], [8.09, 4.13, 4.53], [9.54, 6.14, 4.52], [8.12, 8.15, 4.44], [3.77, -1.94, 4.52], [2.38, 0.1, 4.39], [3.84, 2.09, 4.42], [10.95, 4.09, 4.49], [6.66, -6.01, 4.47], [5.21, -3.97, 4.51], [6.66, -1.96, 4.52], [8.09, -3.98, 4.46], [9.57, -1.98, 4.46], [11.0, -1.94, 6.44], [3.84, 8.17, 6.41], [11.0, 2.09, 6.49], [12.41, 4.13, 6.44], [5.22, 2.07, 6.53], [6.66, 4.1, 6.54], [5.24, 6.14, 6.47], [6.71, 8.15, 6.44], [5.28, 10.19, 6.44], [0.94, 0.08, 6.4], [8.1, -5.97, 6.41], [9.56, -3.97, 6.42], [8.11, 2.1, 6.55], [9.55, 4.12, 6.54], [8.11, 6.11, 6.54], [9.51, 8.17, 6.55], [2.35, -1.93, 6.52], [3.79, 0.06, 6.5], [2.39, 2.09, 6.42], [3.82, 4.11, 6.44], [10.97, 6.16, 6.5], [6.66, -3.96, 6.5], [5.22, -1.96, 6.56], [6.67, 0.07, 6.54], [8.12, -1.96, 6.51], [9.53, 0.08, 6.45], [10.96, 0.1, 8.37], [12.48, 2.12, 8.48], [11.08, 4.15, 8.5], [6.69, -5.93, 8.49], [5.16, 4.05, 8.54], [6.63, 6.07, 8.55], [5.31, 8.13, 8.38], [6.65, 10.14, 8.53], [13.82, 4.16, 8.39], [0.89, 2.13, 8.38], [8.15, -3.89, 8.46], [9.59, -1.92, 8.48], [8.13, 4.13, 8.59], [9.6, 6.14, 8.57], [8.07, 8.09, 8.59], [3.74, -1.98, 8.57], [2.25, 0.06, 8.46], [3.77, 2.02, 8.57], [2.41, 4.09, 8.43], [3.79, 6.11, 8.46], [5.27, -3.93, 8.57], [6.69, -1.88, 8.57], [5.2, 0.06, 8.57], [6.71, 2.08, 8.54], [8.19, 0.1, 8.54], [9.61, 2.15, 8.55], [11.41, 2.2, 10.7], [12.44, 4.32, 10.53], [11.13, 6.32, 10.66], [6.84, -3.66, 10.55], [4.75, 6.06, 10.74], [6.63, 7.77, 10.59], [5.34, 9.88, 10.7], [0.67, -0.04, 10.46], [8.1, -5.71, 10.46], [9.68, -3.9, 10.45], [8.39, -1.8, 10.59], [9.65, 0.39, 10.54], [8.31, 5.96, 10.61], [9.57, 8.19, 10.58], [7.88, 10.04, 10.71], [3.52, -0.1, 10.51], [2.04, 1.89, 10.44], [3.72, 3.92, 10.53], [10.89, -1.76, 10.59], [3.82, 8.16, 10.18], [5.1, -1.85, 10.7], [6.74, -0.01, 10.56], [5.53, 2.02, 10.62], [6.55, 4.27, 10.59], [8.06, 2.26, 10.63], [9.7, 4.0, 10.56], [3.77, 8.15, 12.82], [6.65, 9.02, 12.95], [3.06, 5.35, 12.88], [6.0, 6.13, 12.88], [8.75, 6.96, 12.91], [2.27, 2.57, 12.91], [5.19, 3.32, 12.89], [8.05, 4.11, 12.9], [10.89, 4.91, 12.89], [1.67, -0.34, 12.9], [4.59, 0.46, 12.92], [7.36, 1.28, 12.9], [10.14, 2.05, 12.86], [13.08, 2.87, 12.87], [3.76, -2.35, 12.91], [6.64, -1.62, 12.88], [9.47, -0.82, 12.91], [5.82, -4.41, 12.91], [8.66, -3.58, 12.89], [8.03, -6.47, 12.82], [4.26, 6.53, 14.32], [7.11, 7.36, 14.38], [3.52, 3.7, 14.34], [6.4, 4.51, 14.36], [9.25, 5.32, 14.36], [2.83, 0.89, 14.34], [5.68, 1.7, 14.36], [8.53, 2.48, 14.36], [11.39, 3.28, 14.33], [7.83, 10.2, 14.37], [4.97, -1.17, 14.37], [7.81, -0.36, 14.35], [10.67, 0.46, 14.32], [4.96, 9.38, 14.34], [9.95, 8.17, 14.38], [7.08, -3.2, 14.37], [9.96, -2.39, 14.35], [12.09, 6.12, 14.34], [9.22, -5.22, 14.35], [5.68, 12.2, 14.33], [3.76, 8.16, 15.74], [6.62, 8.97, 15.79], [3.04, 5.32, 15.76], [5.91, 6.14, 15.77], [8.77, 6.94, 15.79], [2.33, 2.49, 15.77], [5.2, 3.3, 15.78], [8.06, 4.11, 15.78], [10.92, 4.91, 15.77], [1.62, -0.34, 15.77], [4.48, 0.47, 15.78], [7.34, 1.27, 15.78], [10.2, 2.08, 15.76], [13.06, 2.89, 15.76], [3.76, -2.37, 15.79], [6.62, -1.56, 15.78], [9.49, -0.76, 15.76], [5.9, -4.4, 15.78], [8.76, -3.59, 15.77], [8.05, -6.43, 15.75], [4.24, 6.54, 17.2], [7.1, 7.34, 17.22], [3.52, 3.7, 17.21], [6.39, 4.51, 17.22], [9.25, 5.32, 17.23], [2.81, 0.87, 17.21], [5.67, 1.68, 17.23], [8.54, 2.48, 17.22], [11.4, 3.3, 17.21], [7.82, 10.18, 17.22], [4.96, -1.16, 17.23], [7.81, -0.35, 17.22], [10.69, 0.47, 17.2], [4.95, 9.37, 17.2], [9.96, 8.15, 17.23], [7.1, -3.18, 17.22], [9.96, -2.38, 17.2], [12.11, 6.13, 17.21], [9.25, -5.21, 17.2], [5.67, 12.21, 17.2], [3.76, 8.16, 18.64], [6.62, 8.96, 18.66], [3.04, 5.33, 18.64], [5.9, 6.13, 18.66], [8.77, 6.93, 18.67], [2.33, 2.49, 18.65], [5.19, 3.29, 18.66], [8.06, 4.1, 18.68], [10.92, 4.92, 18.67], [1.61, -0.35, 18.65], [4.48, 0.46, 18.67], [7.34, 1.27, 18.67], [10.21, 2.09, 18.66], [13.07, 2.9, 18.65], [3.76, -2.38, 18.66], [6.62, -1.56, 18.68], [9.49, -0.75, 18.64], [5.91, -4.4, 18.66], [8.77, -3.58, 18.65], [8.06, -6.42, 18.64], [3.78, 1.89, 11.4]], "top_of_the_easiest_route_A": [[2.24, 0.24, 0.31], [3.98, 1.94, 0.38], [2.59, 3.9, 0.33], [3.86, 6.14, 0.37], [5.13, -3.79, 0.32], [6.63, -1.96, 0.76], [5.72, 0.19, 0.23], [6.76, 2.29, 0.41], [5.4, 4.26, 0.3], [6.88, 6.43, 0.41], [5.15, 8.22, 0.25], [6.65, 10.15, 0.38], [7.6, -4.04, 0.21], [9.5, -2.37, 0.36], [8.22, -0.26, 0.26], [9.32, 2.02, 0.49], [8.16, 4.39, 0.48], [9.72, 6.19, 0.52], [8.35, 8.36, 0.34], [3.87, -1.6, 0.38], [10.76, -0.13, 0.26], [12.14, 1.88, 0.44], [10.86, 3.87, 0.51], [12.32, 5.94, 0.4], [13.75, 3.96, 0.28], [9.38, -5.87, 0.36], [4.22, 6.55, 20.05], [7.08, 7.33, 20.07], [3.52, 3.7, 20.08], [6.37, 4.5, 20.1], [9.24, 5.31, 20.11], [2.79, 0.86, 20.07], [5.66, 1.66, 20.1], [8.54, 2.48, 20.09], [11.43, 3.31, 20.09], [7.81, 10.17, 20.08], [4.94, -1.16, 20.11], [7.82, -0.34, 20.09], [10.7, 0.48, 20.05], [4.97, 9.37, 20.08], [9.96, 8.14, 20.08], [7.13, -3.19, 20.1], [9.97, -2.36, 20.05], [12.12, 6.14, 20.08], [9.26, -5.2, 20.05], [5.68, 12.22, 20.07], [3.76, 8.17, 21.52], [6.63, 8.91, 21.55], [3.02, 5.34, 21.52], [5.82, 6.12, 21.52], [8.69, 6.94, 21.54], [2.3, 2.49, 21.53], [5.16, 3.28, 21.54], [8.04, 4.05, 21.6], [10.93, 4.97, 21.6], [1.61, -0.35, 21.52], [4.39, 0.44, 21.56], [7.35, 1.25, 21.55], [10.27, 2.1, 21.53], [13.14, 2.91, 21.53], [3.75, -2.44, 21.5], [6.64, -1.56, 21.6], [9.51, -0.69, 21.48], [5.93, -4.38, 21.54], [8.85, -3.58, 21.54], [8.06, -6.39, 21.52], [2.37, 2.09, 2.34], [3.86, 4.12, 2.38], [10.91, -2.04, 2.35], [12.32, 0.02, 2.37], [5.14, -1.93, 2.56], [6.69, 0.09, 2.48], [5.32, 2.13, 2.44], [6.68, 4.19, 2.45], [5.27, 6.18, 2.37], [6.68, 8.24, 2.37], [5.17, 10.17, 2.38], [0.88, 0.08, 2.36], [8.13, -2.01, 2.54], [9.48, 0.01, 2.42], [8.06, 2.12, 2.54], [9.48, 4.12, 2.51], [8.13, 6.2, 2.48], [9.52, 8.21, 2.43], [2.39, -1.88, 2.37], [3.83, 0.14, 2.41], [10.83, 2.05, 2.51], [12.34, 4.05, 2.43], [10.94, 6.1, 2.51], [6.57, -4.01, 2.45], [7.99, -6.05, 2.4], [9.47, -4.06, 2.38], [2.36, 4.13, 4.38], [3.78, 6.16, 4.4], [10.91, 0.1, 4.43], [12.35, 2.1, 4.45], [5.19, 0.08, 4.49], [6.61, 2.1, 4.53], [5.22, 4.14, 4.46], [6.63, 6.18, 4.46], [5.21, 8.2, 4.37], [6.64, 10.22, 4.4], [13.77, 4.13, 4.42], [0.89, 2.12, 4.38], [8.04, 0.05, 4.5], [9.45, 2.1, 4.54], [8.03, 4.14, 4.54], [9.47, 6.15, 4.5], [8.06, 8.18, 4.42], [3.71, -1.91, 4.5], [2.32, 0.13, 4.39], [3.78, 2.12, 4.42], [10.89, 4.11, 4.49], [6.6, -6.0, 4.45], [5.12, -3.96, 4.46], [6.59, -1.94, 4.49], [8.03, -3.96, 4.42], [9.52, -1.95, 4.46], [10.92, -1.89, 6.43], [3.78, 8.2, 6.43], [10.93, 2.11, 6.5], [12.34, 4.15, 6.44], [5.13, 2.12, 6.54], [6.58, 4.14, 6.55], [5.19, 6.18, 6.47], [6.64, 8.19, 6.43], [5.22, 10.22, 6.44], [0.86, 0.12, 6.4], [8.01, -5.92, 6.39], [9.47, -3.92, 6.4], [8.01, 2.14, 6.58], [9.47, 4.13, 6.54], [8.04, 6.13, 6.53], [9.43, 8.21, 6.52], [2.28, -1.89, 6.51], [3.7, 0.12, 6.49], [2.3, 2.14, 6.41], [3.75, 4.16, 6.44], [10.86, 6.17, 6.46], [6.52, -3.93, 6.41], [5.12, -1.89, 6.56], [6.58, 0.12, 6.55], [7.99, -1.92, 6.48], [9.44, 0.12, 6.47], [10.86, 0.12, 8.4], [12.41, 2.14, 8.48], [10.99, 4.16, 8.51], [6.54, -5.92, 8.44], [5.07, 4.11, 8.57], [6.58, 6.1, 8.55], [5.26, 8.16, 8.4], [6.58, 10.19, 8.54], [13.73, 4.2, 8.41], [0.77, 2.17, 8.37], [7.88, -3.88, 8.3], [9.44, -1.84, 8.44], [8.04, 4.14, 8.61], [9.5, 6.16, 8.56], [8.02, 8.14, 8.56], [3.65, -1.9, 8.58], [2.14, 0.11, 8.46], [3.62, 2.11, 8.55], [2.3, 4.17, 8.37], [3.72, 6.16, 8.45], [5.15, -3.88, 8.53], [6.57, -1.8, 8.56], [5.06, 0.15, 8.58], [6.55, 2.14, 8.6], [8.06, 0.2, 8.59], [9.52, 2.18, 8.56], [11.38, 2.22, 10.72], [12.37, 4.33, 10.53], [10.98, 6.31, 10.62], [6.64, -3.56, 10.52], [4.74, 6.12, 10.73], [6.6, 7.82, 10.58], [5.31, 9.9, 10.7], [0.62, 0.05, 10.48], [7.84, -5.7, 10.44], [9.24, -3.88, 10.1], [8.24, -1.62, 10.66], [9.56, 0.44, 10.58], [8.24, 5.98, 10.61], [9.48, 8.23, 10.58], [7.86, 10.13, 10.7], [3.4, 0.14, 10.54], [1.88, 2.08, 10.46], [3.63, 3.97, 10.55], [10.82, -1.82, 10.51], [3.73, 8.19, 10.2], [4.92, -1.73, 10.69], [6.52, 0.08, 10.58], [5.11, 2.04, 10.66], [6.47, 4.29, 10.59], [7.91, 2.29, 10.64], [9.63, 4.0, 10.58], [3.83, 8.16, 12.84], [6.69, 9.04, 12.95], [3.25, 5.36, 12.99], [6.06, 6.14, 12.88], [8.79, 6.94, 12.91], [2.45, 2.51, 12.85], [5.28, 3.3, 12.92], [8.07, 4.09, 12.9], [10.91, 4.88, 12.89], [1.72, -0.32, 12.9], [4.6, 0.45, 12.91], [7.4, 1.23, 12.9], [10.16, 2.03, 12.88], [13.11, 2.88, 12.87], [3.79, -2.36, 12.91], [6.66, -1.65, 12.86], [9.56, -0.89, 12.92], [5.84, -4.46, 12.9], [8.67, -3.69, 12.83], [8.09, -6.5, 12.81], [4.34, 6.57, 14.38], [7.15, 7.37, 14.38], [3.6, 3.71, 14.38], [6.45, 4.51, 14.38], [9.28, 5.31, 14.36], [2.88, 0.88, 14.35], [5.73, 1.68, 14.37], [8.55, 2.46, 14.36], [11.42, 3.27, 14.33], [7.87, 10.2, 14.38], [5.0, -1.18, 14.36], [7.86, -0.4, 14.34], [10.71, 0.44, 14.32], [5.0, 9.38, 14.34], [9.98, 8.16, 14.38], [7.11, -3.21, 14.36], [10.03, -2.39, 14.39], [12.13, 6.1, 14.33], [9.29, -5.23, 14.31], [5.71, 12.2, 14.34], [3.8, 8.16, 15.76], [6.66, 8.98, 15.79], [3.09, 5.32, 15.8], [5.95, 6.14, 15.79], [8.8, 6.94, 15.79], [2.37, 2.48, 15.76], [5.24, 3.29, 15.79], [8.09, 4.1, 15.79], [10.95, 4.9, 15.77], [1.65, -0.34, 15.77], [4.52, 0.46, 15.78], [7.38, 1.25, 15.78], [10.23, 2.07, 15.76], [13.09, 2.89, 15.76], [3.79, -2.37, 15.79], [6.65, -1.58, 15.77], [9.52, -0.77, 15.77], [5.93, -4.41, 15.77], [8.8, -3.6, 15.75], [8.09, -6.43, 15.74], [4.27, 6.54, 17.22], [7.13, 7.34, 17.23], [3.55, 3.69, 17.22], [6.42, 4.5, 17.23], [9.27, 5.31, 17.23], [2.83, 0.87, 17.21], [5.7, 1.67, 17.23], [8.56, 2.48, 17.23], [11.42, 3.3, 17.21], [7.84, 10.18, 17.22], [4.98, -1.16, 17.23], [7.83, -0.36, 17.22], [10.71, 0.46, 17.2], [4.97, 9.38, 17.21], [9.99, 8.14, 17.23], [7.12, -3.19, 17.22], [9.98, -2.38, 17.2], [12.13, 6.12, 17.21], [9.27, -5.21, 17.2], [5.69, 12.21, 17.2], [3.78, 8.17, 18.64], [6.63, 8.97, 18.66], [3.06, 5.32, 18.65], [5.92, 6.12, 18.66], [8.78, 6.93, 18.67], [2.34, 2.49, 18.65], [5.2, 3.29, 18.67], [8.07, 4.1, 18.68], [10.93, 4.92, 18.67], [1.62, -0.35, 18.65], [4.49, 0.46, 18.67], [7.35, 1.27, 18.67], [10.22, 2.09, 18.66], [13.08, 2.9, 18.65], [3.77, -2.38, 18.66], [6.64, -1.57, 18.68], [9.5, -0.75, 18.64], [5.92, -4.4, 18.66], [8.78, -3.58, 18.64], [8.07, -6.42, 18.64], [10.46, -3.49, 11.6]]}, "run_times": ["search for forms and paths on the learned potential PET-MAD (297 atoms): 5,782 s on 16 vCPUs (AMD EPYC).", "force constants on the learned potential PET-MAD, from which DFT's optimiser starts, 7 runs (297 atoms): 122 to 445 s each on 8 vCPUs (AMD EPYC, Intel Xeon).", "r²SCAN relaxations of forms, paths and saddles in the DFT code, 7 runs (297 atoms): 27 to 132 s each on one H100.", "search for forms and paths on the learned potential PET-MAD, 13 runs (129 to 297 atoms): 3 to 997 s each on 8 vCPUs (AMD EPYC, Intel Xeon).", "r²SCAN single point, with a search for lower electronic states, in the DFT code, 15 runs (129 to 297 atoms): 38 to 110 s each on one H100.", "PBEsol stresses of the perfect crystal, for its lattice, in the DFT code (2 atoms): 5 s on 16 vCPUs (AMD EPYC).", "PBEsol single point, with a search for lower electronic states, in the DFT code, 4 runs (129 to 297 atoms): 22 to 52 s each on one H100.", "RPBE stresses of the perfect crystal, for its lattice, in the DFT code (2 atoms): 7 s on 16 vCPUs (AMD EPYC).", "RPBE single point, with a search for lower electronic states, in the DFT code, 4 runs (129 to 297 atoms): 21 to 47 s each on one H100.", "r²SCAN single point, with a search for lower electronic states, in the DFT code, 2 runs (128 to 296 atoms): 31 to 91 s each on one H200.", "PBEsol single point, with a search for lower electronic states, in the DFT code, 2 runs (128 to 296 atoms): 17 to 43 s each on one H200.", "RPBE single point, with a search for lower electronic states, in the DFT code, 2 runs (128 to 296 atoms): 22 to 45 s each on one H200.", "r²SCAN relaxations of forms, paths and saddles in the DFT code, 12 runs (129 atoms): 169 to 1,195 s each on 8 vCPUs (AMD EPYC, AMD EPYC 9755, Intel Xeon)."]}